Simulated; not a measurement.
{"formula": "CoRhTe6", "space_group": "R-3", "property": "Bader charges", "method": {"name": "r²SCAN, with Bader's analysis of the density", "program": "our DFT code", "known_error": "In our tests on over 100 crystals, our DFT code's and VASP's mean charges of an element differed by 0.01 e in the median, and by about 0.3 e at most, in perchlorates, where our DFT code's match a calculation with all the electrons."}, "notes": ["A Bader charge is not an oxidation state: in a salt it's usually smaller, and in an alloy it also counts how the atoms share the space.", "Our own script averages the atoms' charges, and gives any maximum of the density on a bond between two like atoms of a non-metal or metalloid to those atoms.", "Electrons between the atoms, as in an electride, count as an atom's unless the density has a maximum there.", "The values leave out spin–orbit coupling."], "structure": {"cell": {"a": 6.512, "c": 15.81}, "sites": [["Co", "3a", 0, 0, 0], ["Rh", "3b", 0, 0, 0.5], ["Te", "18f", 0.0112, 0.317, 0.7495]], "relaxed_in": "r²SCAN", "starting_structure": "a calculated one from the Alexandria database"}, "values": {"mean_charges_e": {"Co": 0.1, "Rh": -0.23, "Te": 0.02}, "mean_basin_volumes_Å3": {"Co": 12.4, "Rh": 17.9, "Te": 27.2}}, "ground_state": {"method": "r²SCAN", "program": "our DFT code", "energy_above_hull_meV_per_atom": 85, "magnetic_order": "none"}, "run_times": {"this_property": ["Our DFT code, r²SCAN single point with Bader charges (8 atoms, 8×8×8 k-mesh): 36 s on 4 vCPUs (AMD EPYC)."]}}